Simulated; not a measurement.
{"formula": "BaZrO3", "space_group": "Pm-3m", "property": "the elastic constants, and the bulk, shear and Young's moduli", "method": {"name": "small strains, starting from the crystal as relaxed in optB86b-vdW", "program": "VASP 6.6.1", "run_in": "optB86b-vdW", "as_run": ["VASP strained the relaxed crystal, in optB86b-vdW."], "in_general": "The cell is strained slightly along each independent direction, its atoms are relaxed, and the elastic constants are read from the stresses, in the ground state's own method and magnetic order. The moduli are Hill's means for a dense polycrystal at 0 K. They say how a perfect crystal gives at first, and nothing of when it yields or breaks. Our DFT code, VASP or ABINIT gives the forces and stresses, and our own scripts fit the constants to them. Outside our DFT code they also relax the atoms, and they correct VASP's stress for its cutoff."}, "notes": ["VASP strained the relaxed crystal, in optB86b-vdW."], "values": {"bulk_modulus_in_GPa": 159, "shear_modulus_in_GPa": 98, "Young's_modulus_in_GPa": 243}, "structure": {"cell": {"a": 4.202}, "sites": [["Ba", "1a", 0, 0, 0], ["Zr", "1b", 0.5, 0.5, 0.5], ["O", "3c", 0, 0.5, 0.5]], "relaxed_in": "optB86b-vdW", "starting_structure": "a measured one from the Crystallography Open Database"}, "notes_on_the_results": {"notes": ["Elastic constants in GPa (atoms relaxed under strains of about 1%): C₁₁ = 315, C₁₂ = 81.0, C₄₄ = 86.6.", "A polycrystal, by Hill's mean: bulk modulus 159 GPa, shear modulus 97.8 GPa, Young's modulus 243 GPa, Poisson's ratio 0.24."]}, "run_times": {"this_calculation": ["The learned potential PET-OMat, finite-difference Hessian to precondition DFT's relaxation, 2 runs (5 atoms): 1 s each on 4 vCPUs (AMD EPYC).", "VASP, optB86b-vdW relaxation in a fixed cell for the elastic constants, 2 runs (5 atoms, 256 k-points, 1 step): 40 to 43 s each on 16 vCPUs.", "Together these used 22 vCPU-minutes."]}}